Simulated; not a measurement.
{"formula": "Ac3MoN5", "space_group": "I4/mcm", "property": "Bader charges", "method": {"name": "r²SCAN, with Bader's analysis of the density", "program": "our DFT code", "known_error": "In our tests on over 100 crystals, our DFT code's and VASP's mean charges of an element differed by 0.01 e in the median, and by about 0.3 e at most, in perchlorates, where our DFT code's match a calculation with all the electrons."}, "notes": ["Sites are numbered by element in the order of the structure's list, and are given only where an element's atoms differ by 0.05 e or more.", "A Bader charge is not an oxidation state: in a salt it's usually smaller, and in an alloy it also counts how the atoms share the space.", "Our own script averages the atoms' charges, and gives any maximum of the density on a bond between two like atoms of a non-metal or metalloid to those atoms.", "The values leave out spin–orbit coupling.", "The remaining notes are on the crystal's structure and ground state.", "With spin–orbit coupling a gap in r²SCAN is usually too narrow, so it needn't be nearer the real one than the gap without."], "structure": {"cell": {"a": 7.204, "c": 11.937}, "sites": [["Ac", "4a", 0, 0, 0.25], ["Ac", "8h", 0.1789, 0.6789, 0], ["Mo", "4b", 0, 0.5, 0.25], ["N", "4c", 0, 0, 0], ["N", "16l", 0.1444, 0.6444, 0.3446]], "relaxed_in": "r²SCAN", "starting_structure": "a calculated one from the Alexandria database"}, "values": {"mean_charges_e": {"Ac": 2.04, "Mo": 2.07, "N": -1.64}, "charges_of_unlike_sites_e": {"Ac1": 2.1, "Ac2": 2.01, "N1": -1.86, "N2": -1.58}, "mean_basin_volumes_Å3": {"Ac": 21.9, "Mo": 11.3, "N": 15.6}}, "ground_state": {"method": "r²SCAN", "program": "our DFT code", "energy_above_hull_meV_per_atom": 0, "magnetic_order": "none"}, "notes_on_the_results": {"notes": ["The remaining notes are on the crystal's structure and ground state.", "At its size, the gap in r²SCAN is typically 20 to 40% too narrow, by our tests, and can be under half the real one."]}, "run_times": {"this_property": ["Our DFT code, r²SCAN single point with Bader charges (18 atoms, 5×5×5 k-mesh): 23 s on 4 vCPUs (Intel Xeon)."]}}